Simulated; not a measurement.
{"formula": "InCrO4", "space_group": "Cmcm", "property": "surface energy and band edges", "of": {"face": "(1 1 2)", "termination": "O, with O at 1.04 Å beneath it as cut"}, "method": {"name": "r²SCAN+U (U = 1 eV on Cr) on a slab", "program": "dft"}, "notes": ["The cut isn't flat, but goes round some atoms.", "The cut breaks 10.4 In–O (2.16 to 2.17 Å) bonds per nm², for the two new faces together.", "In the slab, the orbitals that have a U started from the crystal's own filling. The free atoms were slightly shaken. The outer ions' other fillings weren't searched, and one may lie lower.", "The slab is bare and stoichiometric. A learned potential (PET-OMat) chose its cut and starting positions, from which r²SCAN+U relaxed it.", "The remaining notes are on the crystal's structure and ground state.", "r²SCAN+U can choose the wrong magnetic order, or give one to a crystal that really has none."], "caution": "Some of these results are doubtful; see the notes after them.", "values": {"surface_energy_J_per_m2": null, "ionisation_energy_eV": null, "electron_affinity_eV": null}, "structure": {"cell": {"a": 5.728, "b": 8.249, "c": 6.678}, "sites": [["In", "4a", 0, 0, 0], ["Cr", "4c", 0, 0.3634, 0.25], ["O", "8f", 0, 0.2596, 0.0391], ["O", "8g", 0.2411, 0.9787, 0.25]], "relaxed_in": "r²SCAN+U (U = 1 eV on Cr)", "starting_structure": "a calculated one from the Open Quantum Materials Database", "slab": {"atoms": 48, "thickness_A": 10.9, "surface_cell": {"a": 5.02, "b": 11.64, "gamma": 97.5}}}, "ground_state": {"method": "r²SCAN+U", "program": "dft", "energy_above_hull_meV_per_atom": 73, "magnetic_order": "antiferromagnetic", "kind_of_order_is_decided_in_this_method": false}, "notes_on_the_results": {"notes": ["The slab, or the cell that it's set against, may not have kept the crystal's state of spins and orbitals. So its figures are unreliable, and none is given as a value.", "The remaining notes are on the crystal's structure and ground state.", "The magnetic order is undecided, since the lowest states are too close to rank with confidence.", "The gap depends on the order: in r²SCAN+U and on the same k-points, another state, with a net moment of 1.0 μB per formula unit, has a gap that is 0.37 eV narrower.", "In our tests on oxides of tetravalent or pentavalent Cr, so narrow a gap in r²SCAN with a U was typically a quarter of HSE06's. So it may be several times too narrow, though the only one that we could set against measurement was too wide."], "on_the_method": {"known_error": "None applies, since it gives no value."}}, "run_times": {"this_property": ["The learned potential PET-OMat, first guess at the structure, which DFT may not use (12 atoms): 10 s on 4 vCPUs (AMD EPYC).", "The learned potential PET-OMat, screening and relaxations of candidate slabs, 3 runs (at most 96 atoms): from 88 s (1 face) to 10 min (13 faces) on 16 vCPUs (AMD EPYC), summing to 13 min.", "r²SCAN+U relaxation in a fixed cell, 9 runs (spin-polarised): from 69 s (12 atoms, 240 k-points, 5 steps) to 10 min (72 atoms, 12 k-points, cell with vacuum, 6 steps) on 16 vCPUs (Intel Xeon), summing to 35 min.", "r²SCAN+U single point, 2 runs (12 atoms, spin-polarised): 93 s (240 k-points) and 2.2 min (234 k-points) on 4 vCPUs (Intel Xeon).", "r²SCAN+U single point, 9 runs (spin-polarised): from 40 s (24 atoms, 120 k-points) to 5.3 min (72 atoms, 20 k-points, cell with vacuum) on 16 vCPUs (Intel Xeon), summing to 18 min.", "r²SCAN+U single point with band energies, 2 runs (72 atoms, spin-polarised, cell with vacuum): 4.8 min (18 k-points, bands at 22 k-points) and 7.1 min (20 k-points, bands at 29 k-points) on 16 vCPUs (Intel Xeon).", "r²SCAN+U single point with band energies, 2 runs (12 atoms, bands at 1 k-point, spin-polarised): 22 s (48 k-points) and 48 s (180 k-points) on 4 vCPUs (Intel Xeon).", "HSE06 single point with band energies (12 atoms, 48 k-points, bands at 4 k-points, spin-polarised): 33 s on 16 vCPUs (Intel Xeon).", "HSE06 single point, 2 runs (48 atoms, spin-polarised, cell with vacuum): 42 min (6 k-points) and 2.1 h (8 k-points) on 16 vCPUs (Intel Xeon).", "Together these used 67 vCPU-hours.", "These runs were for 4 cuts of its faces together."]}}